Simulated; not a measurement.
{"formula": "In4Sn3O12", "space_group": "P1", "property": "dielectric response", "method": {"name": "r²SCAN perturbation theory, at 0 K", "program": "dft", "known_error": "In our tests against measurements, in r²SCAN, electronic permittivities of main-group and closed-shell compounds were typically 4% too high (65 crystals), and static ones under 20 were 4% off (85, mostly measured at room temperature)."}, "notes": ["The indices and the reflectance, at normal incidence, hold well below the gap and above the vibrations, and the polarisability is by Clausius and Mossotti's relation. A single permittivity is a mean over directions, and the single index and the reflectance follow from the mean electronic permittivity. The principal indices are listed lowest first, and the birefringence is their spread.", "Tensors have x along a and y in the plane of a and b, and a Born tensor is that of the atom at its site's listed position, with a row for each direction of the field. An element's sites are numbered in the structure's order.", "The listed frequencies are harmonic, at Γ and transverse, with each degenerate set given once. Stability away from Γ wasn't calculated.", "The static permittivity is for a cell that keeps its shape, so it leaves out any part from a piezoelectric strain.", "The values leave out spin–orbit coupling.", "The remaining notes are on the crystal's structure and ground state.", "The gap of an oxide of Zn, Cd, In or tetravalent Sn in r²SCAN is often half the real one."], "caution": "Some of these results are doubtful; see the notes after them.", "values": {"static_permittivity": 17.7, "electronic_permittivity": 4.42, "ionic_permittivity": 13.3, "refractive_index": 2.1, "principal_refractive_indices": [2.098, 2.103, 2.105], "birefringence": 0.007, "reflectance_below_the_gap": 0.126, "electronic_polarisability_Å3_per_formula_unit": 29.4, "static_permittivity_tensor": [[16.2, -1.0, -0.2], [-1.0, 19.4, -0.3], [-0.2, -0.3, 17.6]], "electronic_permittivity_tensor": [[4.42, 0, 0.01], [0, 4.43, 0], [0.01, 0, 4.41]], "born_charges_e": [{"site": "In1", "mean": 3.4, "tensor": [[3.25, -0.01, 0.22], [-0.11, 3.43, 0.01], [0.22, -0.06, 3.51]]}, {"site": "In2", "mean": 3.46, "tensor": [[3.45, 0.02, -0.11], [-0.01, 3.41, 0.21], [-0.07, 0.21, 3.53]]}, {"site": "In3", "mean": 3.38, "tensor": [[3.31, 0.22, -0.1], [0.28, 3.3, 0.03], [-0.04, -0.03, 3.51]]}, {"site": "In4", "mean": 3.41, "tensor": [[3.51, 0.04, -0.09], [-0.08, 3.41, 0.18], [-0.04, 0.19, 3.32]]}, {"site": "Sn1", "mean": 4.25, "tensor": [[4.21, 0.32, 0.07], [0.3, 4.27, 0.01], [0.17, -0.14, 4.25]]}, {"site": "Sn2", "mean": 4.14, "tensor": [[4.25, -0.35, -0.23], [-0.14, 4.2, -0.46], [-0.35, -0.18, 3.96]]}, {"site": "Sn3", "mean": 4.28, "tensor": [[4.32, -0.15, 0.37], [-0.15, 4.34, 0.11], [0.26, 0.08, 4.18]]}, {"site": "O1", "mean": -2.18, "tensor": [[-2.46, -0.42, -0.13], [-0.44, -1.97, -0.06], [-0.16, -0.12, -2.11]]}, {"site": "O2", "mean": -2.18, "tensor": [[-2.0, 0.15, -0.11], [0.14, -2.37, 0.23], [-0.07, 0.31, -2.17]]}, {"site": "O3", "mean": -2.17, "tensor": [[-1.86, 0.17, -0.21], [0.12, -2.24, 0.1], [-0.22, 0.13, -2.42]]}, {"site": "O4", "mean": -2.17, "tensor": [[-2.08, 0.07, 0.02], [0.13, -2.37, -0.29], [0.1, -0.33, -2.07]]}, {"site": "O5", "mean": -2.2, "tensor": [[-2.26, 0.03, -0.03], [0.06, -2.42, -0.46], [0.01, -0.48, -1.92]]}, {"site": "O6", "mean": -2.21, "tensor": [[-1.98, 0.09, -0.22], [0.04, -2.11, 0.08], [-0.22, 0.17, -2.53]]}, {"site": "O7", "mean": -2.2, "tensor": [[-2.27, 0.04, -0.15], [0.08, -2.29, -0.04], [-0.08, 0.04, -2.02]]}, {"site": "O8", "mean": -2.19, "tensor": [[-2.4, -0.24, 0.01], [-0.27, -2.13, 0], [-0.03, -0.07, -2.05]]}, {"site": "O9", "mean": -2.19, "tensor": [[-2.29, 0.07, 0.18], [0.12, -2.02, 0.09], [0.11, 0.03, -2.26]]}, {"site": "O10", "mean": -2.18, "tensor": [[-2.01, -0.1, 0.16], [-0.1, -2.16, 0.24], [0.08, 0.25, -2.38]]}, {"site": "O11", "mean": -2.23, "tensor": [[-2.59, 0.22, 0.26], [0.26, -2.09, -0.02], [0.28, -0.07, -2.01]]}, {"site": "O12", "mean": -2.19, "tensor": [[-2.09, -0.16, 0.1], [-0.19, -2.18, 0.04], [0.03, 0.09, -2.31]]}], "infrared_active_frequencies_cm-1": [95, 102, 105, 110, 117, 127, 138, 157, 164, 172, 175, 180, 182, 188, 192, 213, 224, 231, 252, 262, 269, 271, 284, 294, 315, 318, 329, 337, 352, 372, 394, 404, 410, 414, 421, 459, 468, 476, 486, 491, 506, 522, 551, 553, 560, 577, 599, 604, 617, 636, 646, 664, 680, 711], "permittivity_that_each_adds": [0.91, 0.3, 0.8, 1.31, 1.51, 0.01, 0.0, 0.68, 0.9, 0.05, 0.04, 0.07, 0.17, 0.57, 0.31, 0.29, 0.05, 0.07, 0.95, 0.07, 0.17, 0.05, 0.05, 0.01, 0.53, 0.06, 0.07, 0.01, 0.15, 0.26, 0.17, 0.12, 0.41, 0.74, 0.53, 0.01, 0.12, 0.2, 0.11, 0.02, 0.18, 0.03, 0.0, 0.04, 0.01, 0.05, 0.01, 0.02, 0.05, 0.04, 0.03, 0.01, 0.01, 0.01], "other_optical_frequencies_cm-1": [], "highest_polar_longitudinal_frequency_cm-1": 716}, "structure": {"cell": {"a": 6.184, "b": 6.242, "c": 6.273, "alpha": 99.47, "beta": 99.46, "gamma": 99.46}, "sites": [["In", "1a", 0, 0, 0], ["In", "1a", 0.0924, 0.5525, 0.2547], ["In", "1a", 0.5343, 0.2897, 0.18], ["In", "1a", 0.7058, 0.8153, 0.4666], ["Sn", "1a", 0.2558, 0.0831, 0.5444], ["Sn", "1a", 0.3968, 0.6902, 0.8627], ["Sn", "1a", 0.7922, 0.3746, 0.7243], ["O", "1a", 0.0781, 0.5859, 0.9063], ["O", "1a", 0.2159, 0.2647, 0.294], ["O", "1a", 0.3022, 0.7595, 0.5544], ["O", "1a", 0.3403, 0.0032, 0.9568], ["O", "1a", 0.4521, 0.373, 0.7511], ["O", "1a", 0.478, 0.6252, 0.1739], ["O", "1a", 0.574, 0.105, 0.4609], ["O", "1a", 0.7147, 0.7684, 0.8058], ["O", "1a", 0.8106, 0.2736, 0.0248], ["O", "1a", 0.8144, 0.4975, 0.4479], ["O", "1a", 0.9856, 0.1179, 0.6822], ["O", "1a", 0.9841, 0.8667, 0.2874]], "relaxed_in": "r²SCAN", "starting_structure": "a calculated one from the Materials Project"}, "ground_state": {"method": "r²SCAN", "program": "dft", "energy_above_hull_meV_per_atom": 40, "magnetic_order": "none"}, "notes_on_the_results": {"notes": ["The k-mesh may be coarse for the vibrations. It wasn't refined further, since a small error in their forces would change the static permittivity by under 4%.", "Of the 13.3 that the ions add to the mean permittivity, 1.51 comes from the vibration at 117 cm⁻¹ (kinetic energy 45% In, 30% Sn and 25% O) and 1.31 from that at 110 cm⁻¹ (58% In, 26% O and 16% Sn). The lowest vibration that adds 0.1 or more is at 95 cm⁻¹ (48% Sn, 34% In and 17% O), and adds 0.91. The polar vibrations' mean frequency, weighted by what each adds and taken over inverse squares, is 153 cm⁻¹.", "The lowest optical vibration's kinetic energy is 48% Sn, 34% In and 17% O, and the highest one's 99% O."]}, "run_times": {"this_property": ["r²SCAN DFPT Γ-point phonons, permittivity and Born charges with their ground state (19 atoms, 75 k-points, further k-points of its own for the field's response): 5.1 min on 16 vCPUs (AMD EPYC)."]}}